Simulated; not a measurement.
{"formula": "SnTa2O6", "space_group": "C2/c", "property": "point defect", "of": {"defect": "Sn vacancy"}, "method": {"name": "r²SCAN supercell at one k-point, searched from several starting structures in PBEsol, corrected for its size, and set against HSE06's band edges", "program": "VASP 6.6.1, with our DFT code for the band edges and the permittivity, and pydefect 0.10.1 for the correction", "known_error": "This sort of defect wasn't checked systematically, but donors' levels deeper than 0.1 eV were 0.4 eV from measured ones on average, and anion vacancies' 0.6 eV, and localised holes were up to 0.8 eV too deep; formation energies were 0.5 eV off for Schottky and Frenkel pairs, nearly all in halides, and a like calculation of neutral oxygen vacancies was 0.8 eV off."}, "notes": ["Charges from +2 to −2 were calculated, in a supercell of 72 atoms whose images lie 10.4 Å apart. There, at one mean-value k-point, away from Γ, VASP relaxed 29 defect structures with PBEsol, and then, with r²SCAN, the best at each charge that the defect held. A relaxation stops, often at its first step in the second functional, once it is predicted to gain under 4 meV more in the first or 8 meV in the second, and that gain is counted. One that runs out of steps may have up to 50 meV left. The size correction (after Kumagai and Oba) uses a static permittivity of 21 to 123 by axis.", "At a charge of 0 or above, the vacancy's holes can bond the anions around it in many ways. So further starting structures brought those anions together, or moved one towards the empty site. The most promising new structures, if any, were also relaxed in r²SCAN, and count where it finds them clearly lower. A still lower one isn't ruled out.", "In such a compound of Ta, HSE06's gap may be too wide as well as too narrow, and the levels' depths err with it. The edges' error also passes into the formation energies of charged states, and of those with a shallow or localised carrier.", "The remaining notes are on the crystal's structure and ground state.", "The gap in r²SCAN is typically 20 to 30% too narrow, by our tests."], "caution": "Some of these results are doubtful; see the notes after them.", "structure": {"cell": {"a": 17.264, "b": 4.87, "c": 5.556, "beta": 91.38}, "sites": [["Sn", "4e", 0, 0.2289, 0.25], ["Ta", "8f", 0.1699, 0.2434, 0.6635], ["O", "8f", 0.073, 0.08, 0.5945], ["O", "8f", 0.1442, 0.4594, 0.928], ["O", "8f", 0.2188, 0.062, 0.3515]], "relaxed_in": "r²SCAN", "starting_structure": "a calculated one from the Materials Project"}, "values": {"host_band_gap_eV": 3.03, "stable_charges": [0, -1, -2], "further_charges_may_be_stable": true, "transition_levels": [{"charges": "0/-1", "above_valence_band_eV": null, "below_conduction_band_eV": null}, {"charges": "-1/-2", "above_valence_band_eV": 0.62, "below_conduction_band_eV": 2.42, "kind": "hole localised at the defect"}], "formation_energy_with_fermi_level_at_valence_band_top_eV": {"0": null, "-1": 3.24, "-2": 3.85}, "formation_energy_with_fermi_level_in_mid_gap_eV": 0.82, "growth_for_these_energies": {"favours_the_defect": "most", "chemical_potentials_from_elements_at_0_K_eV": {"Sn": -0.51}, "in_equilibrium_with": ["solid SnO₂ from the Materials Project", "solid Ta₂O₅ (structure by analogy)"]}, "opposite_growth": {"chemical_potentials_from_elements_at_0_K_eV": {"Sn": 0.0}, "in_equilibrium_with": ["elemental Sn"], "adds_to_formation_energy_eV": 0.51}, "unpaired_electrons": {"-1": 1, "-2": 0}}, "ground_state": {"method": "r²SCAN", "program": "our DFT code", "energy_above_hull_meV_per_atom": 0, "magnetic_order": "none"}, "notes_on_the_results": {"notes": ["Aligned by the mean electrostatic potential, HSE06's valence-band top lies 0.29 eV below r²SCAN's, and its conduction-band bottom 0.33 eV above r²SCAN's, whose gap is 2.42 eV with the supercell's settings. These values leave out spin–orbit coupling, which narrows the ground state's gap by 0.05 eV. Unless it is said below, a deep level stays put while those edges move, so its depth changes by that edge's shift.", "The level (0/−1) isn't given: a further hole may well be held like the one before it, but this method can't show how deeply. At the level (−1/−2) the hole is localised on a single Sn (one with 3 O neighbours). Its energy is taken from the orbital that it empties, in the distorted cell with that orbital filled, since r²SCAN would spread it out, and moves with the valence-band top from r²SCAN to HSE06. In our tests holes that spread this far over their neighbours came out 0.2 to 0.3 eV too deep in a cell of the usual size. It isn't known whether the defect can turn positive.", "At a charge of −2, its 4 nearest O (at first 2.16 to 2.38 Å away) move about 0.1 Å outwards. At a charge of −1 the defect has the localised hole. 48% of its orbital is on one Sn, with 8% on one O nearby. The Sn's 3 bonds to O, of 2.07 to 2.18 Å, shorten by between 0.09 and 0.14 Å. The Sn moves 0.24 Å relative to those neighbours.", "The following capture's numbers are only for information, and aren't settled, since the carrier is loosely trapped, and in GaN such a one's emission came out 0.8 eV too low. At a charge of −1 the defect can capture an electron from the conduction-band bottom, which frees 2.42 eV. The atoms then move, by 3.0 amu^½ Å in mass-weighted distance, and give 0.88 eV to phonons, so the emission peaks at 1.53 eV. Of that relaxation, 0.30 eV is the correction for the cell's size, mostly for the ions' polarisation beyond it. The motion and its forces are only those within the cell. By the forces that set off that motion, the phonons' mean energy is 63 meV, and so the Huang–Rhys factor is 14. That makes the band 0.56 eV wide at half its height in the cold, and 0.61 eV at 300 K. The two states' parabolas cross 0.66 eV up, which is the classical barrier to capture without light. Any error in HSE06's gap passes into these energies.", "These further numbers aren't settled. States at a charge of +2 and +1 aren't counted, since this method can't put a further, loosely held hole on the same footing as the trapped first one. If they are counted, then by r²SCAN's own states, at +2, +1, 0 and −2, without the trapped one, (+2/+1) lies 0.18 eV above the valence-band top, and (+1/−2) lies 0.34 eV above the valence-band top.", "By this method a hole also traps itself in the perfect crystal, by 0.38 eV, so no more than the rest of its depth binds it to the defect.", "These numbers aren't settled, and are only for information. With the Fermi level at the valence-band top, the formation energy came out at 3.23 eV or less at a charge of 0. A bound isn't a run's energy, but that of the next charge with a weakly bound carrier added.", "O₂ is taken as no richer than at 1000 K and 1 bar, and all else is at 0 K. With the Fermi level less than 1.11 eV below the conduction-band bottom its energy is below zero, so it would form until it had pushed the Fermi level back.", "The remaining notes are on the crystal's structure and ground state.", "The crystal's relaxation began in space group Cc with 18 atoms in the primitive cell, and ended within 0.03 Å of the higher symmetry of space group C2/c."]}, "run_times": {"this_property": ["Our DFT code, r²SCAN single point (18 atoms, 36 k-points): 8 s on 4 vCPUs (AMD EPYC).", "Our DFT code, HSE06 single point with band energies (18 atoms, 36 k-points, bands at 3 k-points): 67 s on 16 vCPUs (AMD EPYC).", "Our DFT code, r²SCAN single point with band energies (18 atoms, 100 k-points, bands at 4 k-points): 13 s on 4 vCPUs (AMD EPYC).", "Our DFT code, r²SCAN DFPT Γ-point phonons, permittivity and Born charges with their ground state (18 atoms, 72 k-points, further k-points of its own for the field's response): 49 s on 16 vCPUs (AMD EPYC).", "pydefect, finite-size charge corrections, 29 runs: 1 to 6 s each on 4 vCPUs, summing to 86 s.", "Its runs, timed or not, include those on the perfect crystal, and any on an element, but not those behind its hull of competing phases."]}}